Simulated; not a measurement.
{"formula": "C11H7Br2N5O6", "space_group": "P-1", "property": "band gap", "method": {"name": "HSE06, without phonons or spin–orbit coupling, but for the values that name the coupling", "program": "dft", "known_error": ""}, "notes": ["HSE06's band edges were sought on its k-mesh, at points where the ground state's bands lie at or near their edges, and where its own levels pointed to a narrower gap. So a place that symmetry doesn't fix is usually taken from those bands, and is only rough.", "Coordinates of k are in the reciprocal axes of the conventional cell."], "structure": {"cell": {"a": 7.221, "b": 10.098, "c": 10.752, "alpha": 66.82, "beta": 84.31, "gamma": 91.72}, "sites": [["C", "2i", 0.0074, 0.0231, 0.1478], ["C", "2i", 0.0371, 0.8295, 0.9436], ["C", "2i", 0.0837, 0.7478, 0.6561], ["C", "2i", 0.0814, 0.7422, 0.318], ["C", "2i", 0.089, 0.2026, 0.6672], ["C", "2i", 0.13, 0.065, 0.7509], ["C", "2i", 0.1404, 0.6046, 0.7137], ["C", "2i", 0.1449, 0.4578, 0.1494], ["C", "2i", 0.1826, 0.9739, 0.1321], ["C", "2i", 0.1959, 0.3185, 0.214], ["C", "2i", 0.2142, 0.834, 0.2164], ["H", "2i", 0.0656, 0.3435, 0.9024], ["H", "2i", 0.1105, 0.6341, 0.3833], ["H", "2i", 0.2342, 0.5419, 0.0678], ["H", "2i", 0.2655, 0.0264, 0.7382], ["H", "2i", 0.2905, 0.0419, 0.0542], ["H", "2i", 0.3481, 0.4679, 0.729], ["H", "2i", 0.3993, 0.6389, 0.6055], ["O", "2i", 0.0999, 0.2405, 0.9601], ["O", "2i", 0.1841, 0.4054, 0.4722], ["O", "2i", 0.1874, 0.7819, 0.9288], ["O", "2i", 0.3878, 0.2512, 0.5551], ["O", "2i", 0.4113, 0.6517, 0.2448], ["O", "2i", 0.4733, 0.1265, 0.8624], ["N", "2i", 0.0215, 0.506, 0.8137], ["N", "2i", 0.0793, 0.2171, 0.3093], ["N", "2i", 0.2302, 0.2934, 0.5571], ["N", "2i", 0.3012, 0.5637, 0.6713], ["N", "2i", 0.3977, 0.7826, 0.1979], ["Br", "2i", 0.2512, 0.8982, 0.5254], ["Br", "2i", 0.4331, 0.266, 0.1653]], "relaxed_in": "r²SCAN+rVV10", "starting_structure": "a measured one from the Crystallography Open Database"}, "values": {"band_gap_eV": 2.29, "gap_type": "indirect", "valence_top_at": "zone-boundary point k = (0.5, 0, 0)", "conduction_bottom_at": "zone-boundary point k = (0, 0, 0.5)", "least_direct_gap_eV": 2.35, "least_direct_gap_at": "near k = (−0.49, 0.3, 0.32)", "band_gap_with_spin_orbit_eV": 2.28}, "ground_state": {"method": "r²SCAN+rVV10", "program": "dft", "energy_above_hull_meV_per_atom": 434, "band_gap_eV": 1.49, "magnetic_order": "none"}, "notes_on_the_results": {"notes": ["The gap with spin–orbit coupling is HSE06's, less the 0.01 eV that the coupling takes from the gap in r²SCAN on this structure."]}, "run_times": {"this_property": ["HSE06 single point with band energies (62 atoms, 12 k-points, bands at 7 k-points): 25 s on 32 vCPUs (AMD EPYC).", "r²SCAN single point, 2 runs (62 atoms): 14 s (18 k-points) and 46 s (60 k-points) on 16 vCPUs (Intel Xeon).", "r²SCAN single point with band energies, 2 runs (62 atoms, 18 k-points): 30 s (bands at 48 k-points) and 52 s (bands at 66 k-points) on 16 vCPUs (Intel Xeon).", "r²SCAN+SOC single point with band energies (62 atoms, 18 k-points, with a search for the band edges over many further k-points): 58 s on 16 vCPUs (Intel Xeon).", "Together these used 67 vCPU-minutes.", "Of these, the runs added for a study of the band edges with spin–orbit coupling (methods run: r²SCAN, r²SCAN+SOC) used 53 vCPU-minutes.", "A calculation may also rest on runs that weren't added for it."]}}